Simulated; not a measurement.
{"formula": "BaMgAu2", "space_group": "Pnma", "property": "optical response and colour of a metal", "method": {"name": "r²SCAN", "program": "dft", "known_error": "In our tests on 21 metals, its reflectance near 633 nm missed the measured one by 4 percentage points in the median, but by 19 to 28 in copper, TiN and AuAl₂, and in an earlier test by 38 in VN."}, "notes": ["The spectrum is that of independent particles, without local fields or spin–orbit coupling. The free electrons' damping isn't calculated, but taken as 0.1 eV. The transitions between bands are smeared by 0.1 eV, and their lifetimes, which would smooth peaks and dips, are left out.", "A reflectance is a flat surface's at normal incidence, and the colour is that of its mirror reflection in daylight. They and ε are means over polarisations. The film is free-standing and has that mean ε, and the sunlight is AM1.5G. The sphere is far smaller than the wavelength, and a value for a range is a mean over photon energy.", "r²SCAN puts the filled d bands of Au too high, so any transitions from them begin too low, in a true metal by some tenths of an eV.", "The lowest plasmon is taken as the first energy at which ε₁ rises through zero with an ε₂ under 2, or under 5 if that zero is sharp. The strongest peak of energy loss can lie far higher."], "caution": "The crystal's structure or ground state is in some doubt; see the notes after the results.", "values": {"unscreened_plasma_energy_of_free_electrons_eV": 3.3, "least_unscreened_plasma_energy_over_polarisations_eV": 3.18, "polarisation_of_plasmon_and_onset": "none, as they are those of the mean ε", "lowest_plasmon_eV": 7.94, "interband_onset_eV": null, "reflectance_percent": {"450 nm": 50, "550 nm": 55, "633 nm": 65, "650 nm": 65}, "permittivity_at_633_nm": {"ε1": -9.2, "ε2": 12}, "interband_ε2": {"0.5 eV": 64, "0.75 eV": 44, "1 eV": 31, "1.25 eV": 25, "1.5 eV": 21, "2 eV": 11, "3 eV": 6.2, "5 eV": 4.5}, "plasmonic_quality_−ε1/ε2_at_633_nm": 0.75, "colour_CIELAB": {"L*": 80, "a*": 6, "b*": 6, "C*": 8}, "sunlight_absorbed_by_an_opaque_piece_percent": 38, "daylight_through_a_10_nm_film_percent": 41, "width_of_hyperbolic_range_eV": 0.0, "absorption_of_a_small_sphere_in_water_um2_per_um3": {"400 to 700 nm": 32, "700 to 1350 nm": 5.9}, "mean_interband_ε2_from_800_to_2500_nm": 35}, "structure": {"cell": {"a": 8.15, "b": 4.612, "c": 11.316}, "sites": [["Ba", "4c", 0.1479, 0.25, 0.1362], ["Mg", "4c", 0.4764, 0.25, 0.8973], ["Au", "4c", 0.1531, 0.25, 0.8108], ["Au", "4c", 0.2112, 0.25, 0.4315]], "relaxed_in": "r²SCAN", "starting_structure": "a guess, made by putting other elements into another crystal's structure, and relaxing or resizing it with learned potentials"}, "ground_state": {"method": "r²SCAN", "program": "dft", "energy_above_hull_meV_per_atom": 0, "magnetic_order": "none"}, "notes_on_the_results": {"notes": ["The free electrons' plasma energy is 3.30 eV (3.2 along a, 3.5 along b and 3.2 along c). The mean ε₁ first rises through zero at 4.09 eV, but with an ε₂ of 3.9 that is too damped to count as a plasmon. With such a loss a zero counts only if its width is under a fifth of its energy, and this one's width is 1.64 eV. The lowest zero that is sharp, or has little loss, is the plasmon at 7.94 eV. By axis, the lowest plasmons are: none under 8 eV (a zero at 3.69 eV is too damped) along a, 7.77 eV along b and none under 8 eV (a zero at 3.74 eV is too damped) along c.", "Up to 8 eV, the mean ε₂ of the transitions between bands has a local peak of 5.0 at 5.5 eV. It is already over 1 at 0.3 eV, the lowest energy that is looked at, so no onset is given. A clear window, in which it stays under 1 just above the plasmon, is looked for only where the plasmon lies under 5 eV.", "At 633 nm, depending on the polarisation, it reflects 62% along a, 70% along b and 64% along c, a contrast of 7 points by the unrounded values.", "The absorption of a small sphere of it in water has no strong, clear peak between 0.5 and 5 eV, but rises to 71 μm² per μm³ by 5 eV. The sphere's plasmon needs ε₁ near −3.5 and a small ε₂.", "From 3.70 eV to 5.64 eV, ε₁ is negative for one polarisation and positive for another, and that is the widest of several such stretches. But to count as hyperbolic it has to be larger in size than ε₂ in both, and no such range is 0.05 eV wide. Within that stretch it comes nearest at 4.17 eV, where ε is 1.6 + 3.7i along a, −2.0 + 4.5i along b and 1.7 + 3.8i along c.", "The remaining notes are on the crystal's structure and ground state.", "Learned potentials relaxed some other structures of this formula and put them higher, and DFT didn't calculate them, so one may still be lower."]}, "run_times": {"this_property": ["r²SCAN single point with independent-particle optics (16 atoms, 144 k-points, 72-point k-mesh for the optics, 257 bands, k·p interpolation between the k-points): 65 s on 16 vCPUs (AMD EPYC)."]}}